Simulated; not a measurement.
{"step": "NH2* → NH* + H*", "covered_by": "Si*, 18 in the cell, or 14.5 a nm²", "face": "tetragonal WSi₂(112)", "about": "Part of a network of reactions for the thermal atomic layer deposition of WSi2 on itself. The slab was cut from the crystal at rev-vdW-DF2's lattice (a = 3.226, c = 7.858 Å), and is 8.4 Å thick, with its lowest 57% of atoms held and Si outermost. In rev-vdW-DF2 it had the lowest surface energy of 19 endings of 9 low-index faces that aren't polar, each in its smallest cell, at chemical potentials midway between those of the film's equilibria with its two neighbouring solids. In rev-vdW-DF2's tests of this slab with Cl, CO and an adatom, a finer k-mesh than the energies' moved an energy of adsorption by up to 0.005 eV (0.3%), a wider cell (where the site was the same) by 0.04 eV (2.4%), and more held layers by 0.09 eV (5.5%), where the percentages are of those energies' mean size. Its outer atoms shift off their symmetric places, in patterns that lie within 0.02 eV a cell of one another. The film is taken to be this form of the crystal, though it may grow in another, or be amorphous.", "method": "Plane-wave PAW DFT in our DFT code. rev-vdW-DF2 made the structures and vibrations, from starts that learned potentials proposed, and r²SCAN+rVV10, optB88-vdW and RPBE are single points on those structures. optB88-vdW is close kin to rev-vdW-DF2, so their agreement shows little. RPBE has no dispersion, so it binds large fragments too weakly, to the slab and to each other. A star marks what is adsorbed. Energies are electronic, with no zero-point energy unless they say so. PET-MAD ran with D3 dispersion. The slab is W24Si60, with its lowest 48 atoms held, in a cell of 1.24 nm² by 25 Å, with a dipole correction. Its k-mesh is 2×2 shifted for structures and 3×3 for energies, which are extrapolated from a Gaussian smearing of 0.2 eV. Each energy had a search for lower electronic states. rev-vdW-DF2's also tested for a magnet, and the other methods have spin only where it found one. In a bond or a structure the slab's atoms are marked (s) and the layer's (l), and z is from the slab's highest atom under the layer alone. Atoms count as bonded within 1.22 times the sum of their covalent radii plus 0.1 Å, and hollows of different stacking aren't told apart. Wavenumbers are with the slab held still, so by the reduced mass the stretch of a bond to one of its atoms is too low, by up to about half where that atom is much the lighter. The layer is held still too, so the stretch of a heavy atom's bond to one of its light atoms can be several times too low. The layer serves as the surface. Its atoms stay near their places in the lowest arrangement found in which all touch the slab, and none of the slab's moves by over about 1.8 Å. Each energy is taken against that layer alone. Whatever the equation names is added to the whole layer. Whether such a layer would form, or last at a process's temperature, isn't tested here. Each reactant and product is at its lowest found, in a cell of its own with the whole layer.", "the_layer_alone_in_rev-vdW-DF2": {"copies_by_their_bonds": {"Si to 1 Si": 7, "Si to 2 Si and 1 W": 6, "Si to 2 Si": 2, "Si to 1 Si and 1 W": 1, "Si to 3 Si and 1 W": 1, "Si to 3 Si": 1}, "contacts_of_bonding_length_between_copies": {"Si–Si": 27}, "it_rebuilds_the_face": "It moves atoms of the slab by up to about 1.4 Å."}, "search": "The learned potential PET-MAD began 18 scans and 40 guesses with the bonds half made, and refined the lowest. DFT tried 2 of its lowest paths, and a lower one may exist. Moves between sites are taken to be faster than the step.", "known_errors": ["Against 15 barriers of small molecules on Ru, Rh, Ir and NiAl, derived from measurements (three are those of functionals that match molecular beams, one of them RPBE), the mean absolute error was 0.41 eV (46% of the mean size) in rev-vdW-DF2, 0.50 (55%) in r²SCAN+rVV10, 0.35 (39%) in optB88-vdW and 0.16 (18%) in RPBE. On average rev-vdW-DF2 put the 7 from the gas 0.56 eV (77%) too low, the 5 splittings on the surface 0.29 eV (31%) too low and the 3 recombinations 0.28 eV (22%) too high. In rev-vdW-DF2, 29 differences between them of over 0.2 eV (0.87 on average) were 58% off, and 86% had the right sign. So rev-vdW-DF2 missed our pass mark (0.2 eV and 25%, with differences under 50% off and 85% right in sign). RPBE met it. Trends between faces are barely tested. No measured case had a halogen, a precursor or a large ligand, or was on Mo or a silicide.", "That check is of clean faces. Among spectators only two values were checked, water's binding among O on Ru and CO's barrier to burning among O on Rh (with 0.44 of a layer, against the measured 0.5), and the mean absolute error was 0.18 eV (20% of the mean size) in rev-vdW-DF2, 0.33 (37%) in r²SCAN+rVV10, 0.18 (21%) in optB88-vdW and 0.27 (30%) in RPBE. These are too few for a pass.", "A lower arrangement may exist. A fragment that is no step's reactant has seldom had such a start.", "Of 161 random states and tops on covered faces, a search twice as long from another seed found one lower by over 0.1 eV for 29 (18%), by 1.12 eV at most, and only a higher one for 25. It found one for 1 of the 2 that had none.", "In 14 random cases with no spin in the narrower cells, VASP's r²SCAN+rVV10 gave the saddles' heights over their two ends within 0.008 eV of this program's on average (1.0% of their mean size), and 0.04 eV at worst."], "outcome": "The top is a saddle that was converged on DFT's forces, with a negative curvature along its mode. DFT relaxations from its two sides gave the structures before and after it. Those could stop at 0.05 eV/Å, so either may be a shelf and no true minimum.", "top_above_the_reactants_eV": {"clean": {"rev-vdW-DF2": 1.69, "r²SCAN+rVV10": 1.73, "optB88-vdW": 1.76, "RPBE": 1.94}}, "top_above_the_products_eV": {"clean": {"rev-vdW-DF2": 1.77, "r²SCAN+rVV10": 1.8, "optB88-vdW": 1.87, "RPBE": 1.79}}, "reaction_energy_eV": {"covered": {"rev-vdW-DF2": -0.61, "r²SCAN+rVV10": -0.56, "optB88-vdW": -0.86, "RPBE": -0.58, "range": "0.30 eV, 46% of their mean size (0.30 eV without RPBE)", "signs": "agree"}, "clean": {"rev-vdW-DF2": -0.08, "r²SCAN+rVV10": -0.07, "optB88-vdW": -0.11, "RPBE": 0.16}}, "rates": {"about": "By transition-state theory, at kT/h over the highest in free energy of the top and the two sides, with no tunnelling, diffusion or count of equivalent paths. Where two fragments meet, a constant is per site, and is to be multiplied by both coverages. The adsorbate's atoms vibrate harmonically on a rigid slab, with imaginary modes and those under 50 cm⁻¹ raised to that, which understates the entropy of what is loosely bound. They leave out the layer's own vibrations and the entropy of its arrangements.", "°C": [200, 300, 400]}, "in_rev-vdW-DF2": {"apart": {"NH2*": "N to 1 Si", "H*": "H to 1 Si", "NH*": "N to 2 Si"}, "along_the_path": {"before": {"eV_against_the_top_on_the_structures_mesh": -0.78, "parting_N1–H2_Å": 1.04, "bonded": "N to 2 Si"}, "top": {"eV_against_the_top_on_the_structures_mesh": 0.0, "parting_N1–H2_Å": 1.52, "bonded": "N to 2 Si; H to 1 Si"}, "after": {"eV_against_the_top_on_the_structures_mesh": -0.53, "parting_N1–H2_Å": 2.71, "bonded": "N to 2 Si; H to 1 Si"}}, "at_the_top": {"bonds_to_the_slab_Å": {"N1–Si(l)": [1.83, 1.86], "H2–Si(l)": [1.74]}, "own_bonds_Å": {"N1–H3": 1.03}, "bader_charge_e": -1.34, "bader_charges_e": {"N1": -1.69, "H2": -0.02, "H3": 0.37}, "work_function_eV": {"the_layer_alone": 4.77, "with_it": 4.58}, "wavenumbers_cm-1": "1185i 369 475 534 713 895 976 1071 3318", "structure_Å": "N1 0.00 0.00 2.23; H2 -0.78 1.30 2.18; H3 -0.06 -0.34 3.20; Si(l) -0.63 -1.30 1.05; Si(l) 1.63 0.58 1.65; Si(l) -1.30 2.84 1.55"}}, "doubts": ["Some of these results are doubtful; see the notes after them."], "notes_on_the_results": {"doubts": ["H* moves an atom of the slab or the layer by 1.5 Å, so it doesn't simply lie on the face as that was cut.", "NH* moves an atom of the slab or the layer by 1.18 Å, so it doesn't simply lie on the face as that was cut.", "In rev-vdW-DF2 1 of 3 starts of NH* didn't stay as they were. The lowest of those moved an atom of the surface by 1.7 Å, 0.59 eV above the given state.", "The top moves an atom of the slab or the layer by 1.17 Å, so it doesn't simply lie on the face as that was cut.", "The clean face's top moves distant atoms of the slab by up to 0.49 Å, so its energy may include a change of the face itself."]}, "run_times": ["a search for a fragment's layers with the learned potential PET-MAD (113 atoms): 3,032 s on 16 vCPUs (AMD EPYC).", "anneals by molecular dynamics, and relaxations with a learned potential, and not DFT (102 atoms): 103 s on one shared H100.", "relaxations with a learned potential, and not DFT (102 atoms): 2 s on one shared H100.", "rev-vdW-DF2 relaxation of a slab in our DFT code, 5 runs (102 atoms): 54 to 141 s each on 16 vCPUs (AMD EPYC, Intel Xeon).", "rev-vdW-DF2 single point on a slab in our DFT code, with a search for lower electronic states, 3 runs (102 to 105 atoms): 84 to 286 s each on 16 vCPUs (AMD EPYC, Intel Xeon).", "a search for a fragment's poses with the learned potential PET-MAD (105 atoms): 283 s on 16 vCPUs (AMD EPYC).", "a search for a step's saddles with the learned potential PET-MAD (105 atoms): 806 s on 16 vCPUs (AMD EPYC).", "rev-vdW-DF2 search for a saddle and its ends in our DFT code, with the learned potential PET-MAD choosing the steps (105 atoms): 709 s on 16 vCPUs (Intel Xeon).", "r²SCAN+rVV10 single point on a slab in our DFT code, with a search for lower electronic states, 2 runs (102 to 105 atoms): 140 to 158 s each on 16 vCPUs (AMD EPYC).", "optB88-vdW single point on a slab in our DFT code, with a search for lower electronic states, 2 runs (102 to 105 atoms): 42 to 58 s each on 16 vCPUs (AMD EPYC).", "RPBE single point on a slab in our DFT code, with a search for lower electronic states, 2 runs (102 to 105 atoms): 29 to 34 s each on 16 vCPUs (AMD EPYC).", "rev-vdW-DF2 force constants of an adsorbate by finite differences in our DFT code (105 atoms): 236 s on 16 vCPUs (AMD EPYC)."]}